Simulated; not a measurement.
{"title": "CH₃F breaking the Si–O back bond of (*O)₂SiF₂, on α-cristobalite SiO₂(101) with 4.9 F per nm² (after 1 HF)", "sort": "cleavage of a back bond", "process": "chemical etching, by neutral molecules or atoms in a vacuum, with no ions, light or solvent", "equation": "(*O)₂SiF₂ + CH₃F(g) → (*O)SiF₃ + *OCH₃", "notation": "A star marks an atom that is bound to the rest of the solid, a dot a dangling bond, and (g) one molecule or atom in the gas.", "surface": "α-cristobalite SiO₂(101) with 4.9 F per nm². The surface had already been through (*O)₃SiF + HF(g) → (*O)₂SiF₂ + *OH. Each earlier step gave the lowest such product that a search found, whatever its barrier.", "molecules": ["CH₃F, fluoromethane"], "series": [{"series": "A molecule breaks one of a surface atom's bonds (the proton's relay: none; the surface: α-cristobalite SiO₂(101) with 4.9 F per nm²; the site: 1; the bond: to *O (a back bond); the atom's end groups: F₂; the atom's bonds to the solid: 2; the earlier steps: 1 × HF)", "what_changes": "the etchant", "here": "CH₃F"}, {"series": "A molecule breaks one of a surface atom's bonds (the etchant: CH₃F; the proton's relay: none; the atom's end groups: F₂; the atom's bonds to the solid: 2; the earlier steps: 1 × HF; the kind of bond: one to the solid)", "what_changes": "the surface and its site", "here": "α-cristobalite SiO₂(101) with 4.9 F per nm²; site 1; (*O)₂SiF₂; bond to *O (a back bond)"}, {"series": "A molecule breaks one of a surface atom's bonds (the etchant: CH₃F; the proton's relay: none; the surface: α-cristobalite SiO₂(101) with 4.9 F per nm²; the site: 1; the atom's end groups at first: F; the kind of bond: one to the solid; the earlier steps' gas: HF)", "what_changes": "the number of earlier steps on that atom", "here": "1, (*O)₂SiF₂, bond to *O (a back bond)"}], "method": {"slab": "The slab was cut from the bulk crystal, with two sheets of tetrahedra. Its lowest layers are held at the bulk's places, and their cut bonds are capped with H. Its top was annealed with the learned potential PET-MAD-S 1.6, and r²SCAN+rVV10 then chose among several forms. For this record DFT relaxed all but the 40 held atoms of the slab's 106 (Si₃₂H₉O₅₆F₉), in a periodic cell of 12.86 by 12.86 Å at 99° (1.63 nm²) that is 25 Å high. The cell's sides and the held atoms' places were set beforehand, with our DFT code, another plane-wave PAW code.", "dft": "Plane-wave PAW DFT in VASP 6.6.1, with a cutoff of 500 eV, the Γ point alone, Gaussian smearing of 0.01 eV and a dipole correction. Each gas is one molecule in a box, at the same cutoff. The PAW datasets are VASP's C_GW_new, F_GW_new, H_GW, O_GW_new and Si, whose projectors are applied in real space on slabs. Structures were converged on r²SCAN+rVV10's own forces, to 0.03 eV/Å unless a doubt says otherwise, by our optimiser, in which a learned potential only chooses the next point. Each energy is then a single point from a fresh start, with its total moment held at a whole number. Where a closed shell on a slab had orbitals that polarise easily, or a narrow gap, a start with opposed moments was tried too, and a triplet if that won, if the gap was narrow or, in r²SCAN+rVV10, if one atom had filled and empty levels close together. A molecule with a small gap was tried at other total moments. Other methods began from r²SCAN+rVV10's moments, and on a slab kept an open shell's total. The lowest state is given, and that search can miss a lower one. The values in HSE06-D3(BJ), rev-vdW-DF2 and RPBE are such single points on r²SCAN+rVV10's structures, and not those methods' own minima or saddles. RPBE has no dispersion term, so can put a state that dispersion binds, as it does a large adsorbed molecule, far too high. Short launches in RPBE start each run, seed its spins, and print the charges of r²SCAN+rVV10's orbitals, which they then hold still. Their energies and forces, of which VASP can warn, aren't used. HSE06's exact exchange is on VASP's coarser grid (PRECFOCK = Fast), which by an estimate puts about 1% of such cases off by 0.02 to 0.05 eV, or over 10% of a small value.", "search": "Paths were searched with the potential PET-MAD (PET-MAD-S 1.6, learned from r²SCAN without spin), with D3(BJ) added. From 2 choices of reacting atoms it relaxed 112 poses with the bonds half made, tried to climb from 16 of them to saddles, and drove the bonds from 10 other starts, and found 21 paths, repeats included. 3 of the lowest paths were then tried in DFT. The record gives one that runs downhill from the gas if there is one, and otherwise the lowest, preferring those without side reactions. Each saddle has a negative curvature in DFT, and was followed down on both sides. A lower path, or another reaction altogether, may exist. Any barrier between the gas and the path's start wasn't searched for in DFT. Beside those counts, a second search from 40 new starts, with another learned potential, offered DFT no further path. The lowest product was also sought by a second search, from new starts.", "clusters": "A value “on a cluster” is the slab's in HSE06-D3(BJ), plus the named method's less HSE06-D3(BJ)'s on CH7F3O2Si2, which is cut from each structure around the reacting atoms, with H on its 4 cut bonds. A gas is its own cluster. Those runs are PySCF's, all-electron and scalar-relativistic (X2C), with density fitting and no counterpoise correction. The functionals are in x2c-TZVPPall with added diffuse functions, and the VV10 and rVV10 terms are evaluated on densities that were converged without them. CCSD(T) is on restricted Hartree–Fock orbitals in x2c-TZVPPall, with a frozen core, and without the empty natural orbitals that MP2 and HSE06 hardly fill. MP2 adds those orbitals and the step to x2c-QZVPPall with diffuse functions, without extrapolating. Whatever the cluster leaves out, such as most of a molecule's binding by dispersion, stays the hybrid's. As a test of the cut, the change from r²SCAN+rVV10 to HSE06-D3(BJ) in the barrier differs by 0.03 eV between cluster and slab, or 1% of that value. In six steps of deposition, ωB97M-V's values on a cluster lay a mean 0.07 eV (6%) from its values on the whole slab in our DFT code, mostly binding more, and 0.19 eV (25%) for one adsorption.", "zero_point_terms": "They are harmonic, from the vibrations of 11 atoms at and around the reacting bonds, with all the others held. DFT's are from central differences of 0.03 Å, which soften the turning of an X–H, so that a free H₂'s or HF's reads up to about 200i cm⁻¹. "}, "known_errors": ["Where 17 saddles from the same search were set against experiments, mostly for small molecules on silicon and metals, r²SCAN+rVV10's energy from the gas was off by 0.38 eV on average (70% of their mean size), and too low in 16. Against seven measured activation energies of eliminations from silanes, halodisilanes and germanes in the gas, r²SCAN+rVV10 with zero-point terms was off by 0.18 eV on average (8%), and missed our mark on the changes between like reactions (0.28 eV off, or about 100% of their mean size). On those molecules ωB97M-V (7%) and CCSD(T) (5%) met our marks. The highest step of one atom's removal didn't predict the measured activation energies of eight whole etches of Si and SiO₂, and missed our mark. Three of those, all by halogens or their atoms, had a stage for which no path to a stable product was found, and the other five were off by 0.8 eV on average (about 80%). These checks, and any counts of repeated searches, are from calculations in our DFT code, another code. The quickest 26 of 28 steps that were searched afresh in both codes had the same sort of outcome, though in one a search found only a part of the path. Their r²SCAN+rVV10 barriers and other energies differed by a mean 0.018 eV (under 2%), and by at most 0.05 eV but for two reaction energies (0.13 and 0.28 eV), whose searches probably found different products. The other 2 weren't compared.", "In a random 44 steps with a whole barrier, a harder search from another seed moved that by a mean 0.04 eV (3%), and lowered no highest saddle by over 0.05 eV, but in two it found only a barrier 0.3 or 0.5 eV (5 or 48%) higher. Of eight with a partial or stray path, it lowered one by 1.05 eV (75% of those barriers' mean). Of 11 with no barrier, it gave a saddle in one. ", "Energies are electronic ones, extrapolated to no smearing, with no zero-point, thermal or entropy terms and no spin–orbit coupling. They hold for this slab and coverage, and the slab's size wasn't varied for this case.", "A surface that earlier steps prepared may not be in its lowest form. "], "reacting_bonds": {"mechanism_searched": "The reacting Si atom gains F, and the O atom from which it parts gains CH₃.", "site_and_mechanism": "directly", "bonds_to_form": ["Si81–F111", "O85–C107"], "bonds_to_break": ["F111–C107", "Si81–O85"]}, "outcome": "One saddle was found on the path.", "values": [{"quantity": "barrier", "definition": "The energy of the saddle less that of the adsorbed complex. The path itself starts 0.05 eV above the latter, and no barrier between those two was calculated.", "eV": {"r²SCAN+rVV10": 2.58, "CCSD(T) on a cluster": 2.89, "HSE06-D3(BJ)": 2.84, "rev-vdW-DF2": 2.46, "RPBE": 2.86, "ωB97M-V on a cluster": 2.75}, "agreement": "The slab's 3 methods with dispersion span 0.38 eV, or 15% of r²SCAN+rVV10's value.", "zero_point_term_to_add_eV": {"r²SCAN+rVV10": -0.04}}, {"quantity": "saddle's energy from the gas", "definition": "The energy of the saddle less that of the reactants apart. It's negative where the saddle lies below the gas's level.", "eV": {"r²SCAN+rVV10": 2.28, "CCSD(T) on a cluster": 2.64, "HSE06-D3(BJ)": 2.6, "rev-vdW-DF2": 2.22, "RPBE": 2.94, "ωB97M-V on a cluster": 2.49}, "agreement": "The slab's 3 methods with dispersion agree on the sign, and span 0.38 eV, or 17% of r²SCAN+rVV10's value. RPBE, without dispersion, has the same sign as r²SCAN+rVV10.", "zero_point_term_to_add_eV": {"r²SCAN+rVV10": -0.01}}, {"quantity": "reverse barrier", "definition": "The energy of the saddle less that of the path's end.", "eV": {"r²SCAN+rVV10": 2.67, "CCSD(T) on a cluster": 2.94, "HSE06-D3(BJ)": 2.83, "rev-vdW-DF2": 2.51, "RPBE": 2.58, "ωB97M-V on a cluster": 2.76}, "agreement": "The slab's 3 methods with dispersion span 0.32 eV, or 12% of r²SCAN+rVV10's value.", "zero_point_term_to_add_eV": {"r²SCAN+rVV10": -0.09}}, {"quantity": "largest rise", "definition": "Each method's own largest rise from one state to a later one, between the reactants and the products, among the states that it calculated. In r²SCAN+rVV10 it's from the adsorbed complex to the saddle.", "eV": {"r²SCAN+rVV10": 2.58, "CCSD(T) on a cluster": 2.89, "HSE06-D3(BJ)": 2.84, "rev-vdW-DF2": 2.46, "RPBE": 2.94, "ωB97M-V on a cluster": 2.75}, "agreement": "The slab's 3 methods with dispersion span 0.38 eV, or 15% of r²SCAN+rVV10's value.", "zero_point_term_to_add_eV": {"r²SCAN+rVV10": -0.04}}, {"quantity": "adsorption energy", "definition": "The energy of the adsorbed complex less that of the reactants apart. It's negative where the gas binds, before it reacts. Only places near the reacting sites were searched.", "eV": {"r²SCAN+rVV10": -0.3, "CCSD(T) on a cluster": -0.24, "HSE06-D3(BJ)": -0.23, "rev-vdW-DF2": -0.24, "RPBE": 0.08, "ωB97M-V on a cluster": -0.25}, "agreement": "The slab's 3 methods with dispersion agree on the sign, and span 0.07 eV, or 23% of r²SCAN+rVV10's value. RPBE, without dispersion, has the opposite sign to r²SCAN+rVV10.", "zero_point_term_to_add_eV": {"r²SCAN+rVV10": 0.03}}, {"quantity": "reaction energy", "definition": "The energy of the path's end less that of the reactants apart. It's negative where the step releases energy. The product is the minimum in which this path ends, and may not be the lowest.", "eV": {"r²SCAN+rVV10": -0.38, "CCSD(T) on a cluster": -0.29, "HSE06-D3(BJ)": -0.23, "rev-vdW-DF2": -0.29, "RPBE": 0.36, "ωB97M-V on a cluster": -0.27}, "agreement": "The slab's 3 methods with dispersion agree on the sign, and span 0.15 eV, or 39% of r²SCAN+rVV10's value. RPBE, without dispersion, has the opposite sign to r²SCAN+rVV10.", "zero_point_term_to_add_eV": {"r²SCAN+rVV10": 0.07}}, {"quantity": "reaction energy to the lowest product found", "definition": "The same equation's energy, to the lowest product of a separate search over sites and conformers, which a learned potential proposed and DFT relaxed. No path to that product was calculated. This case's series take this value. Its route or site: directly. In it O78 is bonded to C107 and Si54; Si81 is bonded to F111, F101, F105 and O85; C107 is bonded to H110, H109, H108 and O78; F111 is bonded to Si81.", "eV": {"r²SCAN+rVV10": -0.49, "HSE06-D3(BJ)": -0.34, "rev-vdW-DF2": -0.41, "RPBE": 0.18}, "agreement": "The slab's 3 methods with dispersion agree on the sign, and span 0.15 eV, or 31% of r²SCAN+rVV10's value. RPBE, without dispersion, has the opposite sign to r²SCAN+rVV10."}], "rate_constants": {"about": "log₁₀ of rates in s⁻¹ over one saddle at one site, by harmonic transition-state theory. Each takes its method's energies, and r²SCAN+rVV10's quantum vibrations of the atoms that the zero-point terms cover, with those under 50 cm⁻¹ raised to that. The spread is that of the methods with dispersion. It isn't the whole error, since tunnelling, other paths, anharmonic motion and the other atoms' entropy are left out. None is given where a barrier is too low for the theory, or from a molecule that the method binds by under 3kT. They haven't been checked against measurements, and aren't rates of growth or etching.", "tables": [{"of": "From the gas over the saddle. It's for a free site and an ideal gas at 1 Torr, and holds while adsorbed molecules mostly desorb again. None is given where they would mostly fill the site.", "rates": [{"celsius": 25, "log10_per_second": {"r²SCAN+rVV10": -37.0, "CCSD(T) on a cluster": -43.1, "HSE06-D3(BJ)": -42.4, "rev-vdW-DF2": -36.0, "RPBE": -48.2, "ωB97M-V on a cluster": -40.6}, "spread_in_decades": 7.1}, {"celsius": 250, "log10_per_second": {"r²SCAN+rVV10": -20.3, "CCSD(T) on a cluster": -23.8, "HSE06-D3(BJ)": -23.4, "rev-vdW-DF2": -19.8, "RPBE": -26.7, "ωB97M-V on a cluster": -22.4}, "spread_in_decades": 4.0}, {"celsius": 600, "log10_per_second": {"r²SCAN+rVV10": -11.2, "CCSD(T) on a cluster": -13.3, "HSE06-D3(BJ)": -13.1, "rev-vdW-DF2": -10.9, "RPBE": -15.0, "ωB97M-V on a cluster": -12.5}, "spread_in_decades": 2.4}]}, {"of": "From the adsorbed complex over the saddle. The molecule can desorb instead, so this doesn't rank gases by how readily they react.", "rates": [{"celsius": 25, "log10_per_second": {"r²SCAN+rVV10": -31.9, "CCSD(T) on a cluster": -37.0, "HSE06-D3(BJ)": -36.1, "rev-vdW-DF2": -29.7, "RPBE": null, "ωB97M-V on a cluster": -34.6}, "spread_in_decades": 7.3}, {"celsius": 250, "log10_per_second": {"r²SCAN+rVV10": -13.5, "CCSD(T) on a cluster": -16.4, "HSE06-D3(BJ)": -16.0, "rev-vdW-DF2": -12.3, "RPBE": null, "ωB97M-V on a cluster": -15.1}, "spread_in_decades": 4.1}, {"celsius": 600, "log10_per_second": {"r²SCAN+rVV10": -3.7, "CCSD(T) on a cluster": null, "HSE06-D3(BJ)": null, "rev-vdW-DF2": null, "RPBE": null, "ωB97M-V on a cluster": null}}]}, {"of": "Backwards from the path's end over the saddle.", "rates": [{"celsius": 25, "log10_per_second": {"r²SCAN+rVV10": -31.3, "CCSD(T) on a cluster": -35.8, "HSE06-D3(BJ)": -34.1, "rev-vdW-DF2": -28.6, "RPBE": -29.9, "ωB97M-V on a cluster": -32.9}, "spread_in_decades": 7.2}, {"celsius": 250, "log10_per_second": {"r²SCAN+rVV10": -12.4, "CCSD(T) on a cluster": -15.0, "HSE06-D3(BJ)": -14.0, "rev-vdW-DF2": -10.9, "RPBE": -11.6, "ωB97M-V on a cluster": -13.3}, "spread_in_decades": 4.1}, {"celsius": 600, "log10_per_second": {"r²SCAN+rVV10": -2.3, "CCSD(T) on a cluster": -3.8, "HSE06-D3(BJ)": -3.2, "rev-vdW-DF2": -1.4, "RPBE": -1.8, "ωB97M-V on a cluster": -2.8}, "spread_in_decades": 2.4}]}]}, "states": {"about": "All of these are r²SCAN+rVV10's, unless a key names another method. An atom's number is its place in the cell, and a bonded neighbour is any atom within about 1.3 times the sum of the covalent radii, which at a saddle can be a mere contact. Energies count from the surface before the step, with any arriving gas far away. An imaginary wavenumber is from DFT's curvature along a direction that the optimiser's model gave, so its size is roughly a lower limit. Stiff vibrations are the harmonic ones above 1300 cm⁻¹, of the atoms around the reacting bonds alone. A slab's gap and edges are those of the whole thin slab at its k-points, surface states and underside included, so they aren't the material's own. Where a molecule has no bound empty level, its LUMO is a state of its box. The dipole is the whole cell's, and is positive where its positive end is on top. Bader's charges are from VASP's smooth valence density, in basins that critic2 found, and in tests lay up to 0.23 e from those of our DFT code (about 6% of Si's, and 10% of H's). ", "in_order": [{"state": "the surface before the step", "is": "a minimum", "lengths_Å": {"Si81–O85": 1.6}, "bonded_neighbours_Å": {"Si81": "F101 1.57, F105 1.58, O78 1.59, O85 1.60", "O85": "Si81 1.60, Si61 1.61"}, "bader_charges_e": {"Si81": 3.28, "O85": -1.62}, "gap_eV": {"r²SCAN+rVV10": 6.99, "HSE06-D3(BJ)": 8.18}, "band_edges_from_the_vacuum_eV": {"r²SCAN+rVV10": {"highest_filled": -9.26, "lowest_empty": -2.27}, "HSE06-D3(BJ)": {"highest_filled": -10.2, "lowest_empty": -2.02}}, "dipole_e_Å": -0.99, "angles_deg": {"Si81–O85–Si61": 148}}, {"state": "the arriving gas", "is": "a molecule of CH₃F", "lengths_Å": {"F111–C107": 1.39}, "stiff_vibrations_per_cm": [1467, 1481, 1483, 3018, 3108, 3110], "bonded_neighbours_Å": {"C107": "H110 1.09, H108 1.09, H109 1.09, F111 1.39", "F111": "C107 1.39"}, "bader_charges_e": {"C107": 0.56, "F111": -0.67}, "homo_lumo_gap_eV": {"r²SCAN+rVV10": 8.3, "HSE06-D3(BJ)": 9.04}}, {"state": "the adsorbed complex", "is": "a minimum off the path, the lowest that was found with the gas whole, which may lie at another site", "energy_eV": -0.3, "lengths_Å": {"F111–C107": 1.4, "F111–Si61": 3.12, "F111–O85": 2.76}, "stiff_vibrations_per_cm": [1467, 1476, 1479, 3035, 3130, 3142], "bonded_neighbours_Å": {"Si61": "O85 1.60, O65 1.61, O45 1.62, O72 1.62", "O85": "Si81 1.59, Si61 1.60", "C107": "H110 1.09, H108 1.09, H109 1.09, F111 1.40", "F111": "C107 1.40"}, "bader_charges_e": {"Si61": 3.26, "O85": -1.61, "C107": 0.52, "F111": -0.68, "sum over the atoms from the gas": 0.0}, "gap_eV": {"r²SCAN+rVV10": 6.65, "HSE06-D3(BJ)": 7.91}, "dipole_e_Å": -0.74}, {"state": "the path's start", "is": "a minimum", "energy_eV": -0.25, "lengths_Å": {"Si81–F111": 2.96, "O85–C107": 3.29, "F111–C107": 1.4, "Si81–O85": 1.6}}, {"state": "the saddle", "is": "a saddle", "energy_eV": 2.28, "lengths_Å": {"Si81–F111": 1.72, "O85–C107": 2.18, "F111–C107": 2.1, "Si81–O85": 1.71}, "angles_deg": {"C107–F111–Si81": 105, "O85–Si81–F111": 84, "F111–C107–O85": 65, "Si81–O85–C107": 102}, "imaginary_wavenumber_per_cm": 468, "stiff_vibrations_per_cm": [1403, 1440, 3114, 3298, 3313], "bonded_neighbours_Å": {"Si81": "F101 1.60, F105 1.63, F111 1.72, O78 1.68, O85 1.71", "O85": "Si61 1.64, Si81 1.71", "C107": "H109 1.08, H110 1.08, H108 1.08", "F111": "Si81 1.72"}, "bader_charges_e": {"Si81": 3.29, "O85": -1.5, "C107": 0.01, "F111": -0.77, "sum over the atoms from the gas": -0.11}, "gap_eV": {"r²SCAN+rVV10": 3.02, "HSE06-D3(BJ)": 4.32}, "dipole_e_Å": -0.7}, {"state": "the path's end", "is": "a minimum", "energy_eV": -0.38, "lengths_Å": {"Si81–F111": 1.57, "O85–C107": 1.45, "F111–C107": 3.09, "Si81–O85": 3.03}, "stiff_vibrations_per_cm": [1466, 1485, 1500, 3037, 3116, 3173], "bonded_neighbours_Å": {"Si81": "F101 1.56, F105 1.57, F111 1.57, O78 1.60", "O85": "C107 1.45, Si61 1.63", "C107": "H110 1.09, H109 1.09, H108 1.09, O85 1.45", "F111": "Si81 1.57"}, "bader_charges_e": {"Si81": 3.28, "O85": -1.38, "C107": 0.41, "F111": -0.83, "sum over the atoms from the gas": -0.22}, "gap_eV": {"r²SCAN+rVV10": 6.62, "HSE06-D3(BJ)": 7.78}, "dipole_e_Å": -0.84}]}, "structures": {"about": "Positions in Å of the reacting groups and the atoms that hold them, with the vacuum along +z. The minima and saddles are r²SCAN+rVV10's. The slab is periodic in its plane, so two bonded atoms may be printed a cell apart.", "the path's start": "Si61 7.43 14.00 11.82; O78 3.80 13.32 12.40; Si81 4.96 13.21 13.50; O85 6.41 13.30 12.85; F101 4.74 14.34 14.56; F105 4.79 11.80 14.20; C107 8.13 12.14 15.40; H108 9.02 12.75 15.56; H109 8.09 11.78 14.37; H110 8.11 11.30 16.09; F111 7.00 12.93 15.63", "the saddle": "Si61 7.38 13.99 11.82; O78 4.12 13.47 12.25; Si81 4.93 13.26 13.70; O85 6.49 13.25 12.98; F101 4.34 14.59 14.35; F105 4.29 11.78 13.94; C107 7.73 12.38 14.55; H108 8.08 13.31 14.98; H109 8.15 12.03 13.63; H110 7.33 11.63 15.22; F111 5.82 13.02 15.16", "the path's end": "Si61 7.59 13.92 11.74; O78 3.77 13.23 12.46; Si81 4.11 13.23 14.03; O85 6.86 12.91 12.78; F101 2.83 13.41 14.91; F105 4.74 11.86 14.45; C107 7.54 12.55 14.00; H108 7.56 13.41 14.68; H109 8.56 12.23 13.79; H110 7.00 11.73 14.46; F111 5.09 14.40 14.37"}, "run_times": ["search for the lowest product with the learned potential PET-MAD and D3(BJ), 2 runs (106 to 111 atoms): 309 to 345 s each on 16 vCPUs (AMD EPYC, Intel Xeon).", "relaxations with the learned potential PET-MAD and D3(BJ) (106 atoms): 180 s on 8 vCPUs (Intel Xeon).", "search for the step's paths with the learned potential PET-MAD and D3(BJ) (111 atoms): 1,092 s on 16 vCPUs (Intel Xeon).", "starts for a second search with the learned potential PET-MAD and D3(BJ) (111 atoms): 429 s on 8 vCPUs (AMD EPYC).", "searches for saddles and their ends with a learned potential, and not DFT (111 atoms): 89 s on one shared H100.", "first guesses at the step's saddles with the learned potential PET-MAD and D3(BJ) (111 atoms): 345 s on 16 vCPUs (AMD EPYC).", "relaxations with a learned potential, and not DFT (111 atoms): 41 s on one shared H100.", "checks of the proposed structures with the learned potential PET-MAD and D3(BJ) (111 atoms): 16 s on 8 vCPUs (AMD EPYC).", "single points of a molecule or a capped cluster in HSE06-D3(BJ), ωB97M-V, r²SCAN+rVV10, in a triple-zeta basis, in PySCF, 5 runs (5 to 15 atoms): 17 to 106 s each on 8 vCPUs (AMD EPYC, Intel Xeon).", "CCSD(T) of a molecule or a capped cluster in a triple-zeta basis, with MP2 in a quadruple-zeta one, in PySCF, 2 runs (5 to 10 atoms): 13 to 97 s each on 8 vCPUs (AMD EPYC, Intel Xeon).", "CCSD(T) of a molecule or a capped cluster in a triple-zeta basis, with MP2 in a quadruple-zeta one, in PySCF, 3 runs (15 atoms): 319 to 452 s each on 16 vCPUs (AMD EPYC)."]}